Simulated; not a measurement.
{"formula": "C16H14K2N6O5", "space_group": "C2", "property": "Seebeck coefficient against doping and temperature", "of": {"carriers": "electrons"}, "method": {"name": "Boltzmann equation at a constant relaxation time, on HSE06's bands with spin–orbit coupling, as our own script fitted them to its levels and r²SCAN's", "program": "The DFT code and BoltzTraP2 26.3.1", "known_error": "In our only tests with gaps over 1 eV in r²SCAN, on three oxides and TiCoSb, whose gaps reach 2.2 eV, it fell short of all 14 measured coefficients, typically by a third. Our checks add no k-points between the lines that a note describes, so a value can occasionally be off by several times what they show, above all where many bands cross near an edge, as in a supercell."}, "notes": ["Each mass is that of one parabolic band with as many electrons and the same conductivity or Seebeck coefficient.", "While one sign of carrier conducts, the coefficient depends on how the relaxation time changes with energy, and not on its length. The second set of values has scattering in proportion to the density of states, which in doped crystals missed measurements by more, nearly always falling short, and sometimes had the wrong sign.", "The highest power factor is sought among the dopings of 10¹⁷ to 10²¹ per cm³ that give the coefficient the carriers' own sign, and leave the Fermi level within 0.5 eV of the gap.", "Doping only moves the Fermi level in the static crystal's bands, which is crude at 10²¹ per cm³. Phonon drag and polarons are left out, and whether the crystal can be so doped or so heated isn't calculated.", "The remaining notes are on the crystal's structure and ground state.", "The gap in r²SCAN+rVV10 is typically 20 to 30% too narrow, by our tests."], "caution": "Some of these results are doubtful; see the notes after them.", "values": {"net_doping_per_cm3": [1e+18, 1e+19, 1e+20, 1e+21], "seebeck_coefficient_microvolt_per_K": {"300 K": [-611, -413, -216, -40], "600 K": [-667, -469, -270, -75], "900 K": [-697, -498, -300, -99]}, "seebeck_coefficient_with_scattering_by_density_of_states_microvolt_per_K": {"300 K": [-594, -396, -198, -12], "600 K": [-644, -446, -246, -44], "900 K": [-673, -475, -276, -71]}, "seebeck_coefficient_by_axis_microvolt_per_K": {"best conducting": {"300 K": [-610, -412, -214, -28], "600 K": [-659, -461, -262, -89], "900 K": [-687, -489, -290, -110]}, "second": {"300 K": [-615, -416, -219, -54], "600 K": [-677, -478, -281, -60], "900 K": [-707, -508, -310, -86]}, "third": {"300 K": [-550, -352, -158, null], "600 K": [null, null, null, null], "900 K": [null, null, null, null]}}, "conductivity_over_relaxation_time_1e18_per_ohm_m_s": {"300 K": [0.0062, 0.061, 0.6, 4.1], "600 K": [0.0047, 0.047, 0.45, 3.2], "900 K": [0.0034, 0.034, 0.33, 2.4]}, "conductivity_over_relaxation_time_by_axis_1e18_per_ohm_m_s": {"best conducting": {"300 K": [0.01, 0.1, 0.98, 6.3], "600 K": [0.0074, 0.074, 0.71, 4.9], "900 K": [0.0052, 0.052, 0.5, 3.8]}, "second": {"300 K": [0.0082, 0.081, 0.79, 6.0], "600 K": [0.0065, 0.065, 0.64, 4.7], "900 K": [0.005, 0.05, 0.49, 3.5]}, "third": {"300 K": [0.00025, 0.0024, 0.02, null], "600 K": [null, null, null, null], "900 K": [null, null, null, null]}}, "fermi_level_above_the_conduction_band_bottom_eV": {"300 K": [-0.13, -0.07, -0.01, 0.12], "600 K": [-0.31, -0.19, -0.07, 0.1], "900 K": [-0.51, -0.33, -0.15, 0.07]}, "conductivity_mass_in_electron_masses": {"300 K": [4.6, 4.6, 4.7, 6.9], "600 K": [6.0, 6.0, 6.2, 8.7], "900 K": [8.2, 8.3, 8.5, 12]}, "seebeck_mass_in_electron_masses": {"300 K": [2.5, 2.5, 2.4, 1.4], "600 K": [1.9, 1.9, 1.9, 1.3], "900 K": [1.6, 1.6, 1.6, 1.2]}, "highest_power_factor_over_relaxation_time_1e10_W_per_m_K2_s": {"300 K": 2.9, "600 K": 4.0, "900 K": 3.9}, "doping_at_that_power_factor_per_cm3": {"300 K": 2e+20, "600 K": 3e+20, "900 K": 3e+20}, "seebeck_coefficient_at_that_power_factor_microvolt_per_K": {"300 K": -177, "600 K": -188, "900 K": -196}, "gap_of_these_bands_eV": 4.1}, "structure": {"cell": {"a": 11.877, "b": 4.532, "c": 17.212, "beta": 106.69}, "sites": [["K", "4c", 0.1185, -0.0122, 0.9302], ["C", "4c", 0.0072, 0.7116, 0.3872], ["C", "4c", 0.0297, 0.8861, 0.3263], ["C", "4c", 0.0978, 0.5344, 0.4312], ["C", "4c", 0.1403, 0.8798, 0.312], ["C", "4c", 0.1925, 0.9543, 0.1283], ["C", "4c", 0.212, 0.1414, 0.2056], ["C", "4c", 0.2085, 0.5306, 0.4161], ["C", "4c", 0.2326, 0.7027, 0.3564], ["O", "2a", 0, 0.3696, 0], ["O", "4c", 0.1082, 0.7758, 0.1118], ["O", "4c", 0.2365, 0.5003, 0.9119], ["N", "4c", 0.021, 0.1909, 0.228], ["N", "4c", 0.0404, 0.0805, 0.7274], ["N", "4c", 0.1301, 0.0757, 0.2508], ["H", "4c", 0.0485, 0.5034, 0.0409], ["H", "4c", 0.0779, 0.7132, 0.6014], ["H", "4c", 0.0848, 0.3916, 0.4784], ["H", "4c", 0.2024, 0.374, 0.1886], ["H", "4c", 0.1835, 0.1964, 0.6567], ["H", "4c", 0.1987, 0.6042, 0.7557], ["H", "4c", 0.2239, 0.8877, 0.547]], "relaxed_in": "r²SCAN+rVV10", "starting_structure": "a measured one from the Crystallography Open Database"}, "ground_state": {"method": "r²SCAN+rVV10", "program": "dft", "energy_above_hull_meV_per_atom": 212, "magnetic_order": "none"}, "notes_on_the_results": {"notes": ["The bands are r²SCAN's, corrected by a fit to HSE06's own levels at 43 k-points. Near the edges the fit misses a point that is left out of it by about 12 meV, on average.", "The bands have a gap of 4.10 eV, against a gap of 3.29 eV in r²SCAN with spin–orbit coupling.", "The sums count the calculated bands' states within 1.2 eV of the band edges, with BoltzTraP2's limit on the Fermi function's argument (fd._FD_XMAX) set to 60. For the second set, our script finds the mean squared velocity at each energy in bins of 0.005 meV, on up to eight randomly shifted k-meshes.", "BoltzTraP2 interpolated the bands from 271 k-points that symmetry leaves distinct, and misses further points near the edges by about 1 meV. The crystal's lattice planes lie up to 16.5 Å apart, so each k-point near a band edge was put on a line of 16 across the zone, at right angles to those planes. As a check, the sums were repeated with lines of half as many, and with a Fourier series that is smoother from one line to the next, each time with other random shifts. That changes the given tables of Seebeck coefficients and conductivities by 4% or less, with a coefficient's size taken as at least 86 μV/K and at most 500. The values along an axis are null wherever it conducts under 2% as well as the best, since the fit's errors of a few meV can exceed the bands' own dispersion along it.", "The values without an axis are for grains of all orientations side by side. In so low a symmetry the axes are the conductivity's principal ones, which are found anew at each doping and temperature. It can conduct under 5% as well along the third as it does at best, so the coefficient there is of little use.", "The remaining notes are on the crystal's structure and ground state.", "Its volume ends 7% smaller than in the measured structure from which it began. The calculation leaves out thermal and zero-point expansion."]}, "run_times": {"this_property": ["r²SCAN single point (43 atoms, 25 k-points): 20 s on 4 vCPUs (AMD EPYC).", "r²SCAN single point (43 atoms, 120 k-points): 19 s on 16 vCPUs (AMD EPYC).", "r²SCAN single point with band energies, 2 runs (43 atoms, 25 k-points): 17 s (bands at 47 k-points) and 19 s (bands at 41 k-points) on 16 vCPUs (AMD EPYC).", "r²SCAN+SOC single point with band energies, 3 runs (43 atoms, 25 k-points): from 10 s (bands at 6 k-points) to 63 s (bands at 40 k-points) on 16 vCPUs, summing to 2.0 min.", "Gaussian-process model of a hybrid's correction to the bands, 4 runs: 1 to 2 s each on 4 vCPUs (AMD EPYC), summing to 6 s.", "HSE06+SOC single point with band energies, 4 runs (43 atoms, 12 k-points, light settings): from 4.3 min to 5.8 min (both of those: bands at 9 k-points) on 32 vCPUs (Intel Xeon), summing to 21 min.", "r²SCAN+SOC single point with band energies, 3 runs (43 atoms, 25 k-points): from 1.7 min (bands at 79 k-points) to 1.9 min (bands at 80 k-points) on 16 vCPUs (Intel Xeon), summing to 5.5 min.", "BoltzTraP2, band interpolation and Boltzmann transport, 3 runs (43 atoms, 24 bands): from 24 s (139 irreducible k-points) to 66 s (271 irreducible k-points) on 4 vCPUs (Intel Xeon), summing to 2.2 min.", "Together these used 13 vCPU-hours."]}}